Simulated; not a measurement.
{"material": "amorphous SiO₂/largely crystalline HfO₂ with an oxide layer of 75% Sn and 25% Nd", "family": "dipole layers between amorphous silica and largely crystalline hafnia", "design": {"dopant": "Sn", "codopant": "Nd", "share": 25}, "added_cations_1e14_per_cm2": {"Nd": 1.81, "Sn": 5.44}, "method": "Learned potentials made this structure. NEP89 quenched the two films, and PET-MAD relaxed them, and then, with every mass set to 25 u, melted the middle of the stack at 5000 K, held it at 3200 K for 4.5 ps, cooled it to 1400 K in 9 ps and then to 100 K, and relaxed it. r²SCAN in our DFT code at 500 eV (PAW, Γ point, dipole correction) then relaxed it for up to 12 steps, towards 0.12 eV/Å. Atoms tagged 0 stayed where the potentials put them, and those tagged 2 moved as one body. The undoped stacks' and crystalline oxides' values were calculated beforehand in our DFT code, with the same PAW files. A threshold shift is the vacuum step of a blank, which is the same stack with a layer of HfO₂, less this stack's. The learned potential is poor for open 4f shells, so it melted La in place of Nd, and only the DFT relaxation tells the two apart. There Nd is trivalent, with its 4f electrons held in the core, so their levels are left out of the gap.", "check_against_measurements": "This method missed its check: for six elements, differences between mean shifts were 0.32 V off, where 0.25 was allowed and predicting no change gives 0.44. That supports a large change's direction, and not its size. The other quantities are unchecked. No measured shift was compared for Nd. No measured shift was compared for Sn.", "limits": "There is no silicon channel, gate metal or fixed charge, and the layer was put at the interface by hand. The potentials have no explicit long-range electrostatics. PET-MAD's energies favour large dipoles more than r²SCAN's do, so it probably exaggerates differences between layers. The slab's free faces can set its gap. The melt's height is fixed by an assumed volume for each oxide, which the added thickness mostly repeats.", "note": "This is one small glass. Its step scatters from glass to glass by 0.6 to 1.2 V, depending on the layer, so only the mean of many is a prediction. A state's shares are as our DFT code divides it among the atoms, and another division would give other shares.", "caution": "Some of these results are doubtful; see the notes after them.", "zero_of_the_shifts": "The blank only adds HfO₂ to HfO₂, which should shift nothing, yet its vacuum step lies 0.26 ± 0.05 V from that of the stack with no layer, for an unknown cause. So the zero of these shifts is unsure by about that much, and those from the blank were mostly more negative than the measured ones. This layer's mean shift is negative from the blank and positive from the stack with no layer, so the calculation doesn't show which way it moves a threshold.", "threshold_shift_of_all_cells_V": {"mean": -0.174, "standard_error": 0.07, "cells": 122, "mean_from_the_stack_with_no_layer": 0.072}, "r2SCAN": {"vacuum_step_hafnia_less_silica_eV": -0.035, "slab_gap_eV": 1.992, "highest_filled_state_shares": {"O": 0.96, "Si": 0.0, "Hf": 0.02, "Sn": 0.01, "Nd": 0.0}, "lowest_empty_state_shares": {"O": 0.53, "Si": 0.15, "Hf": 0.01, "Sn": 0.31, "Nd": 0.0}, "threshold_shift_V": -1.195, "largest_force_left_eV_per_angstrom": 0.058, "dopants": {"Nd": {"effective_coordination_number": 5.9, "oxygen_bond_angstrom": 2.421, "share_of_its_oxygens_on_Si": 0.25, "share_of_its_oxygens_on_Hf": 0.75}, "Sn": {"effective_coordination_number": 5.38, "oxygen_bond_angstrom": 2.053, "share_of_its_oxygens_on_Si": 0.38, "share_of_its_oxygens_on_Hf": 0.62}}, "Si_O_Si_bridges": 41, "oxygens_on_one_Si": 13, "O_O_bonds": 0}, "structure_from_the_learned_potentials": {"cell_angstrom": [10.5, 10.5, 29.0], "elements": "O Si O O Si Si O O O O O Si O Si O Si O O Si O O O O Si Si O Si O Si O Si O O O Si Si O O Si O O O Si O Si O Si Si Si O O O Si Si O O O Si O O O O O O O Si O O O O O O O O O Hf Hf O O O O O O O O Hf O O O O O O O Hf O O O O O O Hf Hf O O O O Hf O Hf Hf O O O Hf Hf O O O O Hf O O O Hf O Hf O O O Hf Hf Hf O Hf O Hf O Hf Hf Hf Hf O O Hf Sn Nd Sn O O Sn O Nd O O O O Sn O Sn O O O O O O O Sn", "tags": "10000011001001100010110110111100101010111001000100110000111000100000101021221112222212211222121221111221111112211112122111212222222222111122111111111111111111111111111", "positions_angstrom": [[8.379, 9.537, 9.555], [5.124, 1.172, 6.146], [5.323, 3.706, 8.484], [8.865, 1.651, 5.848], [7.66, 2.62, 6.367], [10.136, 1.412, 6.818], [7.065, 1.58, 12.988], [3.654, 0.424, 10.255], [8.237, 4.099, 6.115], [4.528, 6.225, 8.49], [10.48, 8.301, 12.27], [8.641, 9.618, 7.975], [7.549, 8.554, 5.124], [6.712, 5.243, 15.124], [2.495, 2.455, 11.427], [0.167, 6.698, 8.51], [8.772, 8.165, 7.273], [3.753, 8.69, 8.95], [2.776, 9.92, 9.337], [9.89, 0.076, 7.697], [0.737, 3.752, 10.093], [4.723, 1.247, 12.38], [0.75, 8.021, 7.713], [9.563, 7.246, 11.421], [3.297, 1.102, 11.671], [2.434, 0.303, 8.009], [7.231, 8.864, 10.503], [8.049, 7.834, 11.42], [2.152, 3.987, 11.01], [3.249, 4.411, 9.877], [5.025, 7.752, 8.534], [9.002, 6.321, 5.305], [6.252, 1.883, 10.261], [10.246, 2.674, 7.847], [6.198, 1.087, 11.707], [6.013, 2.256, 8.68], [10.41, 10.284, 13.82], [3.163, 4.462, 7.086], [0.075, 2.474, 9.465], [1.935, 4.887, 12.284], [6.537, 10.031, 11.369], [3.552, 1.296, 5.765], [1.809, 5.321, 6.784], [2.386, 0.162, 12.643], [9.44, 5.14, 6.333], [1.423, 5.681, 8.337], [2.34, 0.419, 6.399], [9.023, 5.541, 13.599], [8.935, 7.883, 5.665], [7.305, 10.165, 7.251], [1.458, 9.53, 10.184], [7.334, 10.428, 15.119], [4.047, 4.688, 8.478], [1.264, 8.144, 6.164], [5.156, 1.198, 7.783], [0.493, 4.634, 6.064], [6.178, 8.014, 9.632], [6.803, 1.418, 14.638], [2.561, 3.192, 14.613], [9.471, 5.82, 7.811], [0.996, 1.225, 5.994], [10.416, 8.448, 5.26], [9.483, 5.773, 12.058], [2.024, 6.709, 5.918], [6.22, 2.295, 5.655], [6.49, 9.203, 6.203], [7.465, 2.416, 7.971], [5.609, 8.139, 7.058], [10.205, 7.111, 9.959], [2.268, 9.375, 5.877], [10.308, 1.246, 10.401], [5.518, 10.246, 5.468], [4.484, 5.121, 23.826], [3.25, 5.374, 15.731], [6.968, 10.37, 22.059], [8.443, 3.37, 23.446], [9.415, 6.995, 19.694], [5.161, 8.568, 20.135], [7.483, 5.053, 13.701], [1.718, 3.367, 22.06], [4.486, 8.619, 23.823], [6.965, 3.371, 22.063], [9.69, 3.378, 21.858], [4.486, 1.62, 23.823], [2.964, 1.433, 16.739], [5.853, 5.121, 22.353], [4.443, 10.372, 21.866], [7.85, 4.946, 16.287], [8.079, 6.804, 18.149], [1.718, 6.866, 22.062], [2.044, 1.615, 23.873], [9.738, 1.622, 23.812], [8.332, 0.385, 17.761], [0.605, 5.117, 22.345], [0.402, 1.556, 20.229], [7.298, 8.621, 23.874], [2.043, 5.114, 23.875], [0.729, 3.289, 18.474], [2.822, 9.852, 18.74], [5.614, 1.703, 20.252], [1.675, 1.497, 18.297], [0.608, 8.616, 22.343], [4.44, 6.872, 21.868], [5.681, 5.123, 20.158], [8.4, 5.063, 19.954], [5.835, 3.285, 18.185], [3.944, 3.242, 15.991], [3.081, 5.132, 19.955], [0.104, 8.276, 14.613], [0.608, 1.616, 22.342], [7.299, 1.619, 23.873], [5.733, 0.117, 18.2], [0.686, 4.804, 16.424], [9.523, 10.387, 19.715], [4.289, 3.433, 19.657], [2.044, 8.618, 23.874], [8.045, 2.269, 15.354], [6.967, 6.87, 22.064], [1.721, 10.367, 22.057], [1.6, 5.166, 18.386], [10.008, 4.355, 14.192], [2.942, 7.052, 18.147], [9.736, 5.122, 23.819], [9.682, 3.344, 19.8], [9.738, 8.618, 23.814], [8.444, 6.868, 23.447], [4.438, 3.375, 21.868], [9.691, 6.871, 21.858], [7.296, 5.12, 23.876], [3.189, 3.366, 23.452], [8.444, 10.368, 23.444], [5.855, 1.619, 22.352], [9.694, 10.37, 21.858], [3.19, 10.366, 23.449], [0.389, 8.639, 20.145], [7.154, 5.062, 18.394], [0.374, 10.422, 18.157], [4.377, 6.701, 19.716], [3.19, 6.866, 23.452], [5.856, 8.62, 22.351], [4.427, 10.464, 19.712], [8.522, 3.336, 18.041], [0.402, 5.143, 20.154], [1.404, 8.62, 18.044], [4.298, 6.872, 16.369], [7.1, 8.726, 17.187], [9.228, 0.461, 15.859], [5.561, 4.168, 15.295], [4.616, 8.786, 16.236], [0.568, 10.208, 11.868], [1.428, 6.88, 14.262], [3.389, 10.381, 15.209], [0.035, 1.889, 16.271], [5.467, 6.389, 17.987], [3.248, 3.821, 17.864], [9.154, 6.927, 14.4], [6.984, 1.668, 18.594], [1.616, 8.92, 16.063], [1.622, 4.937, 14.408], [8.351, 8.786, 19.65], [6.107, 6.73, 15.381], [8.371, 1.646, 20.043], [9.41, 8.993, 16.146], [5.268, 1.583, 15.173], [3.152, 1.742, 19.671], [0.343, 6.868, 18.226], [9.513, 3.656, 16.169]]}, "structure_after_r2SCAN": {"cell_angstrom": [10.5, 10.5, 29.0], "elements": "O Si O O Si Si O O O O O Si O Si O Si O O Si O O O O Si Si O Si O Si O Si O O O Si Si O O Si O O O Si O Si O Si Si Si O O O Si Si O O O Si O O O O O O O Si O O O O O O O O O Hf Hf O O O O O O O O Hf O O O O O O O Hf O O O O O O Hf Hf O O O O Hf O Hf Hf O O O Hf Hf O O O O Hf O O O Hf O Hf O O O Hf Hf Hf O Hf O Hf O Hf Hf Hf Hf O O Hf Sn Nd Sn O O Sn O Nd O O O O Sn O Sn O O O O O O O Sn", "tags": "10000011001001100010110110111100101010111001000100110000111000100000101021221112222212211222121221111221111112211112122111212222222222111122111111111111111111111111111", "positions_angstrom": [[8.35, 9.562, 9.55], [5.124, 1.172, 6.146], [5.323, 3.706, 8.484], [8.865, 1.651, 5.848], [7.66, 2.62, 6.367], [10.136, 1.412, 6.818], [7.213, 1.562, 12.789], [3.719, 0.449, 10.215], [8.237, 4.099, 6.115], [4.528, 6.225, 8.49], [10.561, 8.382, 12.154], [8.641, 9.618, 7.975], [7.549, 8.554, 5.124], [6.909, 5.203, 14.654], [2.447, 2.413, 11.352], [0.167, 6.698, 8.51], [8.772, 8.165, 7.273], [3.753, 8.69, 8.95], [2.815, 9.942, 9.328], [9.89, 0.076, 7.697], [0.72, 3.761, 10.068], [4.76, 1.275, 12.347], [0.75, 8.021, 7.713], [9.616, 7.328, 11.348], [3.337, 1.118, 11.631], [2.434, 0.303, 8.009], [7.228, 8.841, 10.499], [8.082, 7.854, 11.432], [2.158, 3.958, 10.941], [3.247, 4.339, 9.818], [5.025, 7.752, 8.534], [9.002, 6.321, 5.305], [6.272, 1.865, 10.223], [10.246, 2.674, 7.847], [6.22, 1.058, 11.641], [6.013, 2.256, 8.68], [10.433, 10.366, 13.658], [3.163, 4.462, 7.086], [0.044, 2.49, 9.46], [2.048, 4.958, 12.128], [6.457, 9.982, 11.33], [3.552, 1.296, 5.765], [1.809, 5.321, 6.784], [2.453, 0.135, 12.577], [9.44, 5.14, 6.333], [1.423, 5.681, 8.337], [2.34, 0.419, 6.399], [9.263, 5.471, 13.299], [8.935, 7.883, 5.665], [7.305, 10.165, 7.251], [1.48, 9.602, 10.148], [7.617, 10.385, 14.855], [4.047, 4.688, 8.478], [1.264, 8.144, 6.164], [5.156, 1.198, 7.783], [0.493, 4.634, 6.064], [6.195, 7.974, 9.618], [7.052, 1.369, 14.439], [2.831, 3.218, 14.262], [9.471, 5.82, 7.811], [0.996, 1.225, 5.994], [10.416, 8.448, 5.26], [9.715, 5.794, 11.775], [2.024, 6.709, 5.918], [6.22, 2.295, 5.655], [6.49, 9.203, 6.203], [7.465, 2.416, 7.971], [5.609, 8.139, 7.058], [10.152, 7.316, 9.845], [2.268, 9.375, 5.877], [10.264, 1.269, 10.395], [5.518, 10.246, 5.468], [4.785, 5.226, 23.354], [3.541, 5.411, 15.372], [7.27, 10.474, 21.586], [8.745, 3.475, 22.973], [9.71, 7.06, 19.22], [5.466, 8.666, 19.648], [7.721, 5.01, 13.256], [2.02, 3.471, 21.587], [4.787, 8.723, 23.35], [7.267, 3.476, 21.59], [9.992, 3.483, 21.386], [4.788, 1.724, 23.351], [3.226, 1.482, 16.362], [6.155, 5.226, 21.88], [4.745, 10.477, 21.393], [8.04, 4.944, 15.836], [8.383, 6.865, 17.673], [2.02, 6.971, 21.589], [2.345, 1.719, 23.401], [10.04, 1.727, 23.339], [8.602, 0.443, 17.398], [0.906, 5.222, 21.872], [0.688, 1.623, 19.759], [7.599, 8.726, 23.402], [2.344, 5.219, 23.402], [1.024, 3.391, 18.076], [3.092, 9.938, 18.322], [5.911, 1.816, 19.782], [1.927, 1.578, 17.896], [0.909, 8.721, 21.87], [4.741, 6.977, 21.395], [5.982, 5.229, 19.675], [8.693, 5.147, 19.495], [6.091, 3.368, 17.697], [4.224, 3.242, 15.63], [3.377, 5.241, 19.518], [0.304, 8.25, 14.381], [0.91, 1.721, 21.869], [7.6, 1.724, 23.4], [6.034, 0.204, 17.772], [0.896, 4.845, 16.045], [9.781, 10.472, 19.27], [4.575, 3.525, 19.213], [2.345, 8.723, 23.401], [8.295, 2.24, 15.081], [7.269, 6.974, 21.591], [2.022, 10.472, 21.584], [1.901, 5.262, 17.977], [10.232, 4.267, 13.836], [3.243, 7.16, 17.701], [10.038, 5.227, 23.346], [9.961, 3.44, 19.357], [10.04, 8.723, 23.342], [8.746, 6.973, 22.974], [4.74, 3.48, 21.396], [9.992, 6.976, 21.385], [7.598, 5.224, 23.404], [3.49, 3.47, 22.98], [8.746, 10.473, 22.971], [6.157, 1.724, 21.879], [9.996, 10.475, 21.385], [3.492, 10.471, 22.977], [0.68, 8.727, 19.661], [7.425, 5.166, 17.945], [0.628, 10.502, 17.695], [4.674, 6.804, 19.257], [3.492, 6.971, 22.98], [6.158, 8.725, 21.879], [4.708, 10.56, 19.259], [8.781, 3.409, 17.624], [0.691, 5.266, 19.699], [1.675, 8.71, 17.64], [4.588, 6.938, 15.926], [7.356, 8.827, 16.866], [9.542, 0.454, 15.553], [5.8, 4.083, 14.757], [4.965, 8.838, 15.818], [0.595, 10.313, 11.777], [1.67, 6.914, 14.028], [3.673, 10.412, 14.889], [0.304, 1.94, 15.923], [5.772, 6.507, 17.523], [3.521, 3.899, 17.45], [9.407, 6.838, 14.131], [7.262, 1.774, 18.155], [1.877, 9.053, 15.648], [1.864, 4.969, 14.187], [8.632, 8.851, 19.19], [6.29, 6.685, 14.848], [8.65, 1.748, 19.612], [9.652, 8.968, 15.911], [5.533, 1.527, 14.979], [3.451, 1.834, 19.23], [0.644, 6.943, 17.747], [9.74, 3.657, 15.787]]}, "notes_on_the_results": {"known_limit": "Where our DFT code holds a lanthanide's 4f shell in the core, it uses pslibrary's PAW files with an added f projector. That projector was set by agreement with VASP, so a repeat in VASP isn't wholly independent. "}, "run_times": ["melt and quench of 2 cells with the learned potential PET-MAD, 64 runs (167 atoms): 2,183 to 5,127 s each on 4 vCPUs (AMD EPYC, Intel Xeon).", "r²SCAN relaxation in our DFT code, 128 runs (167 atoms): 126 to 1,354 s each on 16 vCPUs (AMD EPYC, Intel Xeon).", "HSE06 single point in our DFT code, 3 runs (167 atoms): 932 to 1,155 s each on 16 vCPUs (Intel Xeon)."]}